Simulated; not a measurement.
{"fragment": "CHCC", "formula": "C3H", "face": "NiAl(110)", "about": "Part of a network of reactions for the thermal atomic layer deposition of NiAl on itself. The slab was cut from the crystal at rev-vdW-DF2's lattice (a = 2.881 Å), and is 6.2 Å thick, with its lowest 50% of atoms held and Al and Ni outermost. In rev-vdW-DF2 it had the lowest surface energy of 8 endings of 5 low-index faces that aren't polar, each in its smallest cell, at chemical potentials midway between those of the film's equilibria with its two neighbouring solids. In rev-vdW-DF2's tests of this slab with Cl, CO and an adatom, a finer k-mesh than the energies' moved an energy of adsorption by up to 0.02 eV (1.2%), a wider cell (where the site was the same) by 0.01 eV (1.1%), and more held layers by 0.04 eV (2.9%), where the percentages are of those energies' mean size.", "method": "Plane-wave PAW DFT. rev-vdW-DF2 made the structures and vibrations, from starts that learned potentials proposed, and r²SCAN+rVV10, optB88-vdW and RPBE are single points on those structures. optB88-vdW is close kin to rev-vdW-DF2, so their agreement shows little, and RPBE has no dispersion, so it binds large fragments too weakly. A star marks what is adsorbed. Each fragment is alone in its cell on a clean face, where a film that grows is crowded and rough. Energies are electronic, with no zero-point energy unless they say so. The slab is Al32Ni32, with its lowest 32 atoms held, in a cell of 0.94 nm² by 22.5 Å, with a dipole correction. Its k-mesh is 2×2 shifted for structures and 3×3 for energies, which are extrapolated from a Gaussian smearing of 0.2 eV. Each energy had a search for lower electronic states. rev-vdW-DF2's also tested for a magnet, and the other methods have spin only where it found one. Free molecules and solids were relaxed in rev-vdW-DF2 too, in cells and meshes of their own, and each method has one cutoff for them and the slab. Atoms count as bonded within 1.22 times the sum of their covalent radii plus 0.1 Å, and hollows of different stacking aren't told apart. Wavenumbers are with the slab held still, so by the reduced mass the stretch of a bond to one of its atoms is too low, by up to about half where that atom is much the lighter.", "search": "The learned potential PET-MAD relaxed 112 starts, which were made by docking it at random sites. It then tried 64 changes to the lowest. Another learned potential relaxed 144 more starts. DFT relaxed 4 of the proposed structures.", "known_errors": ["Against 9 binding energies of H, O and small molecules on Ru, Rh and Ir, derived from measurements, the mean absolute error was 0.33 eV (29% of the mean size) in rev-vdW-DF2, 0.49 (43%) in r²SCAN+rVV10, 0.33 (29%) in optB88-vdW and 0.29 (25%) in RPBE. In rev-vdW-DF2, all of them were too strong. RPBE's error is mostly that of NH₃ and two alkanes, which it binds too weakly or not at all. In rev-vdW-DF2, 7 differences between them of over 0.2 eV (0.61 on average) were 25% off, and 100% had the right sign. So rev-vdW-DF2 missed our pass mark (0.2 eV and 25%, with differences under 50% off and 85% right in sign). Trends between faces are barely tested. No measured case had a halogen, a precursor or a large ligand, or was on Mo or a compound.", "A random 75 early fragments were searched again, about three times as hard and from another seed. In rev-vdW-DF2 that found a state over 0.1 eV lower (3% of a mean formation energy) in 6 of them, by at most 0.8 eV. The larger ones among them had had about 50 to 65 starts on PET-MAD, where later ones have 112."], "first_starts_that_became_something_else_on_PET-MAD": {"CCHC*": 1}, "formation_energy_eV": {"reaction": "3 CH4(g) → CHCC* + 5.5 H2(g)", "rev-vdW-DF2": 5.1, "r²SCAN+rVV10": 5.41, "optB88-vdW": 5.09, "RPBE": 6.08, "range": "0.99 eV, 18% of their mean size (0.32 eV without RPBE)", "signs": "agree"}, "in_rev-vdW-DF2": {"bonded": "C to 2 Al and 2 Ni; C to 1 Al and 1 Ni (×2)", "bonds_to_the_slab_Å": {"C1–Ni(s)": [1.88, 2.21], "C1–Al(s)": [2.16, 2.42], "C2–Ni(s)": [2.0], "C2–Al(s)": [2.46], "C3–Al(s)": [2.02], "C3–Ni(s)": [2.1]}, "own_bonds_Å": {"C1–C2": 1.31, "C2–C3": 1.38, "C3–H4": 1.09}, "bader_charge_e": -1.76, "bader_charges_e": {"C1": -0.79, "C2": -0.44, "C3": -0.61, "H4": 0.08}, "work_function_eV": {"clean": 4.89, "with_it": 4.69}, "d_band_centre_of_the_bonded_atoms_when_clean_eV": -1.53, "largest_move_of_a_slab_atom_Å": 0.41, "wavenumbers_cm-1": "217 225 288 332 391 491 515 714 1030 1082 1690 3046", "poses_and_their_eV_above_it_on_the_structures_mesh": [["C to 2 Al and 2 Ni; C to 1 Al and 1 Ni (×2)", 0.0], ["C to 2 Al and 2 Ni; C to 1 Al and 1 Ni; C to 2 Al", 0.17], ["C to 2 Al and 1 Ni; C to 1 Al and 1 Ni (×2)", 0.24], ["C to 2 Al and 1 Ni; C to 1 Al and 1 Ni; C to 1 Al and 2 Ni", 0.52]], "structure_Å": "C1 0.00 0.00 1.01; C2 -0.96 -0.68 1.57; C3 -1.99 -1.60 1.59; H4 -2.09 -2.31 2.42; Al(s) -1.55 1.07 -0.05; Al(s) 1.76 -1.32 0.00; Ni(s) -0.74 -1.77 -0.09; Ni(s) 1.05 1.14 -0.05; Al(s) -3.35 -1.34 0.12"}, "run_times": ["a search for a fragment's poses with the learned potential PET-MAD (68 atoms): 251 s on 16 vCPUs (AMD EPYC).", "relaxations with a learned potential, and not DFT (68 atoms): 15 s on one shared H100.", "rev-vdW-DF2 relaxation of a slab, 5 runs (64 to 68 atoms): 23 to 48 s each on 16 vCPUs (AMD EPYC).", "rev-vdW-DF2 single point on a slab, with a search for lower electronic states, 3 runs (64 to 68 atoms): 11 to 148 s each on 16 vCPUs (AMD EPYC).", "r²SCAN+rVV10 single point on a slab, with a search for lower electronic states, 2 runs (64 to 68 atoms): 71 to 77 s each on 16 vCPUs (AMD EPYC).", "optB88-vdW single point on a slab, with a search for lower electronic states, 2 runs (64 to 68 atoms): 18 to 27 s each on 16 vCPUs (AMD EPYC).", "RPBE single point on a slab, with a search for lower electronic states, 2 runs (64 to 68 atoms): 17 to 45 s each on 16 vCPUs (AMD EPYC, Intel Xeon).", "rev-vdW-DF2 force constants of an adsorbate by finite differences in the DFT code (68 atoms): 200 s on 16 vCPUs (AMD EPYC)."]}